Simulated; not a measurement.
{"formula": "Tl3Mn2VTe6", "space_group": "C2/m", "property": "electric field gradients and quadrupole couplings", "method": {"name": "r²SCAN+rVV10", "program": "dft", "known_error": "In our tests on 74 crystals, none a known magnet or with a U, 83 quadrupole couplings lay typically 10% from the measured ones, but small ones can be far off, and in four salts with nearly degenerate d orbitals Fe's Mössbauer splittings were mostly 1.6 to 3 times too large."}, "notes": ["The gradients are for atoms at rest. Vzz is the tensor's principal value of largest size. A coupling is the size of eQVzz/h, for the isotope's tabulated quadrupole moment Q (Stone, IAEA, INDC(NDS)-0833, 2021). A site's number counts its element's sites in the structure's order.", "Spin–orbit coupling is left out, which can move the gradients at and beside Tl and Te. In our tests it moved some heavy elements' by next to nothing, and Bi's in Bi₂Se₃ by over half.", "We haven't compared a gradient at Tl1 and Tl2 with measurement, so the known error doesn't cover it.", "The gradients are those of the magnetic state, whose order, uneven filling of the orbitals or slight distortion can give a site a gradient or an asymmetry that the structure's symmetry forbids. Where it makes a site's atoms differ, the largest is given. An NQR line leaves out the hyperfine field of that order, which would split it.", "The remaining notes are on the crystal's structure and ground state.", "r²SCAN+rVV10 can give a metal moments that are too large, or that the real one lacks, and can choose the wrong order."], "structure": {"cell": {"a": 7.164, "b": 12.425, "c": 7.965, "beta": 107.39}, "sites": [["Tl", "2a", 0, 0, 0], ["Tl", "4g", 0, 0.3355, 0], ["Mn", "4h", 0, 0.167, 0.5], ["V", "2d", 0, 0.5, 0.5], ["Te", "4i", 0.2326, 0, 0.693], ["Te", "8j", 0.2304, 0.3339, 0.697]], "relaxed_in": "r²SCAN+rVV10", "starting_structure": "a calculated one from the Alexandria database"}, "values": {"sites": {"Tl1": {"Vzz_1e21_V_per_m2": -7.18, "asymmetry": 0.76}, "Tl2": {"Vzz_1e21_V_per_m2": -6.91, "asymmetry": 0.35}, "Mn": {"Vzz_1e21_V_per_m2": 0.47, "asymmetry": 0.52, "isotope": "55Mn", "quadrupole_coupling_size_MHz": 3.75, "highest_NQR_line_MHz": 1.07}, "V": {"Vzz_1e21_V_per_m2": 1.26, "asymmetry": 0.53, "Vzz_axis": "at 69° to its shortest bond (to Te)", "isotope": "51V", "quadrupole_coupling_size_MHz": 1.59, "highest_NQR_line_MHz": 0.33}, "Te1": {"Vzz_1e21_V_per_m2": -12.7, "asymmetry": 0.56}, "Te2": {"Vzz_1e21_V_per_m2": -13.1, "asymmetry": 0.61}}}, "ground_state": {"method": "r²SCAN+rVV10", "program": "dft", "energy_above_hull_meV_per_atom": 12, "magnetic_order": "ferromagnetic"}, "notes_on_the_results": {"notes": ["By Löwdin's projections, V's d orbitals hold 3.80 electrons, and dxy + dx²−y² − (dxz + dyz)/2 − dz² is +0.06, with z along the axis of Vzz. These counts move charge from anions to cations, so they compare only between sites with like neighbours, and to about 0.03 electron. A positive imbalance makes Vzz more positive, but uneven p orbitals, which aren't counted, often outweigh it.", "At Tl1, Tl2, Mn, Te1 and Te2, a coarser mesh of k-points may change the gradient by up to a quarter, or by 0.04 × 10²¹ V/m² where it is small."]}, "run_times": {"this_property": ["r²SCAN+rVV10 single point with electric field gradients, 2 runs (12 atoms, spin-polarised): 95 s (294 k-points) and 3.5 min (525 k-points) on 16 vCPUs (Intel Xeon).", "r²SCAN+rVV10 single point (12 atoms, 294 k-points, spin-polarised): 2.3 min on 16 vCPUs (Intel Xeon).", "Together these used 2.0 vCPU-hours."]}}